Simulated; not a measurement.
{"formula": "TbYSi2O7", "space_group": "C2", "property": "relaxed structure and formation energy", "method": {"name": "r²SCAN", "program": "our DFT code", "known_error": "On compounds of trivalent lanthanides with 4f in the core in our tests, it missed measured volumes by 1.5% and five formation enthalpies by 0.1 eV per atom on average. Its competing phases and elements may have used any of our builds. Put on one zero, their energies agreed within 0.13 meV per atom in nine of ten, but about one magnetic run in fifty ended in another state."}, "notes": ["A learned potential took the relaxation's first steps, and DFT finished it. No distortion of lower symmetry was looked for, except any that an order of spins or orbitals brings, so the crystal may be unstable against one.", "The hull is built from a list of measured and predicted phases of these elements, in the same method. Most of those were relaxed by a learned potential and then loosely by DFT, which in a few left the potential's cell as it was.", "A label such as O1 counts that element's sites, in the structure's order.", "Our list of phases has no other structure of this formula, so none was compared.", "Tb is calculated as trivalent, with its 4f electrons held in the core, so their moment and levels are left out. Its PAW file is pslibrary's, regenerated with an added f projector that was set by agreement with VASP.", "Holding 4f in the core leaves false steps in formation energy from one lanthanide to the next. In our tests against measurement, and relative to La₂O₃, the sesquioxides in plain r²SCAN are bound too weakly by 0.4 eV for each Pr, 0.25 for Nd and 0.1 for Sm, and too strongly by up to 0.1 for Tb to Er and 0.2 for Tm. Gd's and Lu's, with 4f in the valence, are 0.15 and 0.2 too weak on that scale. The steps are smaller in alloys. The energy above the hull mostly cancels these steps. A frozen 4f shell overstates the lanthanides' contraction. In our r²SCAN tests against measured cells, insulators' volumes were typically 2% too large with Pr or Nd and 1 to 2% too small with Dy to Tm, against 0.5% too large with Y, La or Lu. Tb's filled 4f level can really lie above the anions' bands, and narrow the gap greatly. Tb₂O₃'s measured optical gap is 3.8 eV (quoted by Gillen et al., arXiv:1208.0503), while in our test HSE06 gave 5.1 with Tb's 4f shell frozen.", "The gap in r²SCAN is usually too narrow, unless a real 4f level lies inside it."], "values": {"formation_energy_eV_per_atom": -3.506, "energy_above_hull_meV_per_atom": 2, "band_gap_eV": 5.4, "gap_is_direct": true, "least_direct_gap_eV": 5.4, "density_g_per_cm3": 4.79, "volume_Å3_per_atom": 13.1, "magnetic_order_without_4f_moments": "none", "dimensions_of_bonding": 3, "is_polar": true, "nearest_neighbours_Å": {"Si–O": 1.62, "Y–O": 2.25, "Tb–O": 2.26}, "neighbours": {"Tb": "6 O (2 at 2.26, 2 at 2.27 and 2 at 2.33 Å)", "Y": "6 O (2 at 2.25, 2 at 2.26 and 2 at 2.30 Å)", "Si": "4 O (1 at 1.62, 2 at 1.63 and 1 at 1.64 Å) [SiO₄ tetrahedron]", "O1": "2 Si at 1.64 Å (177° apart)", "O2, O3 and O4": "1 Si at 1.62 to 1.63 Å, 1 Y at 2.25 to 2.30 Å and 1 Tb at 2.26 to 2.33 Å"}, "shortest_distances_of_other_pairs_Å": {"Si–Si": 3.27, "Y–Si": 3.49, "Tb–Y": 3.49, "Tb–Si": 3.5}, "lowest_mixture_of_other_formulas": [{"formula": "Tb2Si2O7", "space_group": "P-1", "share_of_atoms": 0.5, "formation_energy_eV_per_atom": -3.51, "structure_is_from": "the Materials Project"}, {"formula": "Y2Si2O7", "space_group": "C2/m", "share_of_atoms": 0.5, "formation_energy_eV_per_atom": -3.505, "structure_is_from": "the Materials Project"}], "energy_above_that_mixture_meV_per_atom": 2}, "structure": {"cell": {"a": 6.899, "b": 9.008, "c": 4.735, "beta": 101.7}, "sites": [["Tb", "2a", 0, 0, 0], ["Y", "2a", 0, 0.3877, 0], ["Si", "4c", 0.2178, 0.695, 0.4133], ["O", "2b", 0, 0.699, 0.5], ["O", "4c", 0.1208, 0.1944, 0.2857], ["O", "4c", 0.234, 0.5458, 0.2237], ["O", "4c", 0.2381, 0.843, 0.2226]], "relaxed_in": "r²SCAN", "before_relaxation": {"source": "a calculated one from the Alexandria database", "space_group": "C2", "cell": {"a": 6.94, "b": 9.106, "c": 4.787, "beta": 101.81}, "sites": [["Tb", "2a", 0, 0, 0], ["Y", "2a", 0, 0.3858, 0], ["Si", "4c", 0.2173, 0.6936, 0.4112], ["O", "2b", 0, 0.6964, 0.5], ["O", "4c", 0.1202, 0.193, 0.2875], ["O", "4c", 0.2335, 0.5447, 0.2215], ["O", "4c", 0.2362, 0.8419, 0.2209]]}}, "notes_on_the_results": {"notes": ["Through its 6 O, Tb shares edges with 3 Y, and corners with 6 Si. Through its 6 O, Y shares edges with 3 Tb, and corners with 6 Si. Through its 4 O, Si shares corners with 3 Tb, 3 Y and 1 Si (Si–O–Si 177°).", "The formation energy is relative to hcp Tb (taken without spin, though weak 5d moments would lower that metal by about 20 meV per atom in r²SCAN with 4f frozen), hcp Y (ferromagnetic in r²SCAN, unlike the real metal; the moments lower that metal by about 40 meV per Y atom), diamond Si and O₂ molecules.", "No moments survive from a start with parallel spins.", "The band gap is direct, at Γ."]}, "run_times": {"relaxation_and_ground_state": ["The learned potential PET-OMat, first guess at the structure, which DFT may not use (11 atoms): 6 s on 4 vCPUs (AMD EPYC).", "Our DFT code, r²SCAN single point, 2 runs (11 atoms): 16 s (75 k-points, spin-polarised) and 25 s (288 k-points) on 4 vCPUs (Intel Xeon).", "Our DFT code, r²SCAN relaxation (11 atoms, 75 k-points, 5 steps): 15 s on 4 vCPUs (Intel Xeon).", "Our DFT code, r²SCAN single point with band energies (11 atoms, 75 k-points, bands at 129 k-points): 12 s on 16 vCPUs (Intel Xeon).", "Our DFT code, r²SCAN single point with band energies (11 atoms, 75 k-points, bands at 5 k-points): 10 s on 4 vCPUs (Intel Xeon).", "Together these used 8.0 vCPU-minutes."]}}